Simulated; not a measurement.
{"fragment": "Al(Me-amd)(CH3)", "formula": "AlC5H12N2", "abbreviations": {"Me-amd": "N,N'-dimethylacetamidinate, C4H9N2"}, "face": "η₂-CuAl(001)", "about": "Part of a network of reactions for the thermal atomic layer deposition of CuAl on itself. The slab was cut from the crystal at rev-vdW-DF2's lattice (a = 12.064, b = 4.085, c = 6.914 Å), and is 11.3 Å thick, with its lowest 70% of atoms held and Al and Cu outermost. That cell is monoclinic, with β = 124.9°. In rev-vdW-DF2 it had the lowest surface energy of 43 endings of 6 low-index faces that aren't polar, each in its smallest cell, at chemical potentials midway between those of the film's equilibria with its two neighbouring solids. In rev-vdW-DF2's tests of this slab with Cl, CO and an adatom, a finer k-mesh than the energies' moved an energy of adsorption by up to 0.02 eV (1.6%), a wider cell (where the site was the same) by 0.01 eV (1.1%), and more held layers by 0.05 eV (3.6%), where the percentages are of those energies' mean size. The film is taken to be this form of the crystal, though it may grow in another, or be amorphous.", "method": "Plane-wave PAW DFT. rev-vdW-DF2 made the structures and vibrations, from starts that learned potentials proposed, and r²SCAN+rVV10, optB88-vdW and RPBE are single points on those structures. optB88-vdW is close kin to rev-vdW-DF2, so their agreement shows little, and RPBE has no dispersion, so it binds large fragments too weakly. A star marks what is adsorbed. Each fragment is alone in its cell on a clean face, where a film that grows is crowded and rough. Energies are electronic, with no zero-point energy unless they say so. The slab is Al60Cu55, with its lowest 80 atoms held, in a cell of 1.23 nm² by 30 Å, with a dipole correction. Its k-mesh is 2×2 shifted for structures and 3×3 shifted for energies, which are extrapolated from a Gaussian smearing of 0.2 eV. Each energy had a search for lower electronic states. rev-vdW-DF2's also tested for a magnet, and the other methods have spin only where it found one. Free molecules and solids were relaxed in rev-vdW-DF2 too, in cells and meshes of their own, and each method has one cutoff for them and the slab. Atoms count as bonded within 1.22 times the sum of their covalent radii plus 0.1 Å, and hollows of different stacking aren't told apart. Wavenumbers are with the slab held still, so by the reduced mass the stretch of a bond to one of its atoms is too low, by up to about half where that atom is much the lighter.", "search": "The learned potential PET-MAD relaxed 112 starts, which were made by docking it at random sites. It then tried 96 changes to the lowest. Another learned potential relaxed 144 more starts. DFT relaxed 2 of the proposed structures.", "known_errors": ["Against 9 binding energies of H, O and small molecules on Ru, Rh and Ir, derived from measurements, the mean absolute error was 0.33 eV (29% of the mean size) in rev-vdW-DF2, 0.49 (43%) in r²SCAN+rVV10, 0.33 (29%) in optB88-vdW and 0.29 (25%) in RPBE. In rev-vdW-DF2, all of them were too strong. RPBE's error is mostly that of NH₃ and two alkanes, which it binds too weakly or not at all. In rev-vdW-DF2, 7 differences between them of over 0.2 eV (0.61 on average) were 25% off, and 100% had the right sign. So rev-vdW-DF2 missed our pass mark (0.2 eV and 25%, with differences under 50% off and 85% right in sign). Trends between faces are barely tested. No measured case had a halogen, a precursor or a large ligand, or was on Mo or a compound.", "In all 26 whole reactions that were checked against tabulated enthalpies (of metal halides, carbonyls and RuO₄), all four methods put the way from the gaseous precursor to the film too far uphill, by a mean 1.6 to 1.9 eV a molecule (47% to 57% of the mean size). Their spread doesn't show this error, and how it's shared among the steps is unknown.", "A random 75 early fragments were searched again, about three times as hard and from another seed. In rev-vdW-DF2 that found a state over 0.1 eV lower (3% of a mean formation energy) in 6 of them, by at most 0.8 eV. The larger ones among them had had about 50 to 65 starts on PET-MAD, where later ones have 112."], "first_starts_that_became_something_else_on_PET-MAD": {"Al(CH3CNCH3)(CH3N)(CH3)*": 2, "Al(Me-amd)* + CH3*": 2}, "formation_energy_eV": {"reaction": "Al(solid) + 5 CH4(g) + 2 NH3(g) → Al(Me-amd)(CH3)* + 7 H2(g)", "rev-vdW-DF2": 1.92, "r²SCAN+rVV10": 2.46, "optB88-vdW": 1.51, "RPBE": 4.4, "range": "2.89 eV, 112% of their mean size (0.95 eV without RPBE)", "signs": "agree"}, "in_rev-vdW-DF2": {"bonded": "Al to 2 Al and 1 Cu; N to 1 Al (×2); C to 1 Al", "bonds_to_the_slab_Å": {"Al1–Cu(s)": [2.41], "Al1–Al(s)": [2.88, 2.88], "N10–Al(s)": [1.99], "C11–Al(s)": [2.08], "N16–Al(s)": [1.99]}, "own_bonds_Å": {"Al1–C2": 1.97, "Al1–N10": 1.97, "C6–N10": 1.48, "Al1–C11": 2.52, "N10–C11": 1.55, "C11–C12": 1.52, "Al1–N16": 1.97, "C11–N16": 1.55, "N16–C17": 1.48}, "bader_charge_e": -0.98, "bader_charges_e": {"Al1": 2.16, "C2": -0.71, "C6": 0.31, "N10": -1.48, "C11": -0.08, "C12": 0.02, "N16": -1.48, "C17": 0.31}, "work_function_eV": {"clean": 4.09, "with_it": 3.65}, "d_band_centre_of_the_bonded_atoms_when_clean_eV": -3.45, "largest_move_of_a_slab_atom_Å": 0.46, "poses_and_their_eV_above_it_on_the_structures_mesh": [["Al to 2 Al and 1 Cu; N to 1 Al (×2); C to 1 Al", 0.0], ["Al to 2 Al and 1 Cu; N to 1 Al (×2)", 0.65]], "structure_Å": "Al1 0.00 0.00 2.16; C2 -0.50 -0.85 3.86; H3 -0.03 -1.85 3.96; H4 -1.59 -1.00 3.93; H5 -0.19 -0.25 4.73; C6 2.92 0.43 2.88; H7 3.17 -0.64 2.82; H8 2.65 0.65 3.93; H9 3.83 0.99 2.62; N10 1.82 0.71 1.94; C11 1.28 2.16 1.89; C12 1.75 2.97 3.09; H13 2.85 3.09 3.05; H14 1.50 2.53 4.07; H15 1.33 3.98 3.05; N16 -0.26 1.94 1.94; C17 -1.03 2.76 2.88; H18 -0.71 2.64 3.93; H19 -0.98 3.84 2.62; H20 -2.09 2.46 2.82; Cu(s) -0.37 -0.63 -0.14; Al(s) -1.18 1.74 0.19; Al(s) 2.10 -0.20 0.19; Al(s) 1.86 3.14 0.15"}, "run_times": ["a search for a fragment's poses with the learned potential PET-MAD (135 atoms): 1,191 s on 16 vCPUs (AMD EPYC).", "relaxations with a learned potential, and not DFT (135 atoms): 18 s on one shared H100.", "rev-vdW-DF2 relaxation of a slab, 3 runs (115 to 135 atoms): 109 to 475 s each on 16 vCPUs (Intel Xeon).", "rev-vdW-DF2 single point on a slab, with a search for lower electronic states, 3 runs (115 to 135 atoms): 36 to 550 s each on 16 vCPUs (AMD EPYC).", "r²SCAN+rVV10 single point on a slab, with a search for lower electronic states, 2 runs (115 to 135 atoms): 218 to 228 s each on 16 vCPUs (AMD EPYC).", "optB88-vdW single point on a slab, with a search for lower electronic states, 2 runs (115 to 135 atoms): 135 to 159 s each on 16 vCPUs (Intel Xeon).", "RPBE single point on a slab, with a search for lower electronic states, 2 runs (115 to 135 atoms): 65 to 85 s each on 16 vCPUs (AMD EPYC).", "rev-vdW-DF2 force constants of an adsorbate by finite differences in the DFT code, 4 runs (135 atoms): 852 to 2,486 s each on 16 vCPUs (AMD EPYC, Intel Xeon)."]}